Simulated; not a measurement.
{"formula": "ZrIrAs", "space_group": "Imm2", "property": "Bader charges", "method": {"name": "r²SCAN, with Bader's analysis of the density", "program": "our DFT code", "known_error": "In our tests on over 100 crystals, our DFT code's and VASP's mean charges of an element differed by 0.01 e in the median, and by about 0.3 e at most, in perchlorates, where our DFT code's match a calculation with all the electrons."}, "notes": ["A Bader charge is not an oxidation state: in a salt it's usually smaller, and in an alloy it also counts how the atoms share the space.", "Our own script averages the atoms' charges, and gives any maximum of the density on a bond between two like atoms of a non-metal or metalloid to those atoms.", "Electrons between the atoms, as in an electride, count as an atom's unless the density has a maximum there.", "The values leave out spin–orbit coupling."], "values": {"mean_charges_e": {"Zr": 1.74, "Ir": -1.23, "As": -0.52}, "mean_basin_volumes_Å3": {"Zr": 13.5, "Ir": 21.1, "As": 17.5}}, "structure": {"cell": {"a": 4.138, "b": 6.954, "c": 7.245}, "sites": [["Zr", "2a", 0, 0, 0], ["Zr", "2b", 0, 0.5, 0.0736], ["Ir", "4d", 0, 0.2002, 0.3664], ["As", "4d", 0, 0.2577, 0.6969]], "relaxed_in": "r²SCAN", "starting_structure": "a calculated one from the Alexandria database"}, "ground_state": {"method": "r²SCAN", "program": "our DFT code", "energy_above_hull_meV_per_atom": 68, "magnetic_order": "none"}, "notes_on_the_results": {"notes": ["The remaining notes are on the crystal's structure and ground state.", "The crystal lies 68 meV per atom above another structure of this formula, one from the Materials Project in space group F-43m."]}, "run_times": {"this_property": ["Our DFT code, r²SCAN single point with Bader charges (6 atoms, 864 k-points): 54 s on 4 vCPUs (Intel Xeon)."]}}